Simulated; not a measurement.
{"formula": "LuN", "space_group": "Fm-3m", "property": "relaxed structure and ground state", "method": {"name": "B3LYP", "program": "dft", "in_general": "The crystal is relaxed with density functional theory in a plane-wave PAW code, using B3LYP, a hybrid functional that was fitted to molecules, with a fifth of exact exchange, with spin. DFT starts from a learned potential's guess (PET-MAD or PET-OMat) where that lies near the starting structure, and from the starting structure too where the guess goes far. A few collinear magnetic orders are tried wherever a moment survives, and the relaxation keeps the starting symmetry unless such an order lowers it. All this is at 0 K, for perfectly ordered crystals, without zero-point energy, spin–orbit coupling, a Hubbard U or long-range dispersion forces. Here r²SCAN relaxes each crystal first and searches its magnetic orders. B3LYP then relaxes it again on a coarser k-mesh, and its energy is corrected to the usual mesh by the change that r²SCAN shows between the two. In HSE06, where we tested it, that leaves an error of about 2 meV per atom in an insulator, and up to 20 in a metal. Where both functionals give a crystal no moments and a gap of over 0.15 eV, and r²SCAN shows that the coarser mesh displaces its structure, that is corrected in the same way."}, "values": {"volume_Å3_per_atom": 13.8, "density_g_per_cm3": 11.37, "formation_energy_eV_per_atom": -1.913, "band_gap_eV": 1.44, "least_direct_gap_eV": 2.15, "magnetic_order": "none"}, "structure": {"cell": {"a": 4.797}, "sites": [["Lu", "4a", 0, 0, 0], ["N", "4b", 0.5, 0.5, 0.5]], "relaxed_in": "B3LYP", "starting_structure": "a measured one from the Crystallography Open Database", "before_relaxation": {"space_group": "Fm-3m", "cell": {"a": 4.766}, "sites": [["Lu", "4a", 0, 0, 0], ["N", "4b", 0.5, 0.5, 0.5]]}}, "measured": ["Measured at an unlisted temperature: a = 4.766 Å (Wyckoff, Crystal Structures, volume 1, 1963; COD 9008670). The relaxed volume is 2.0% larger."], "notes_on_the_results": {"notes": ["Relaxed LuN: space group Fm-3m, 2 atoms in the primitive cell, 13.80 Å³ per atom, 11.37 g/cm³", "Neighbours: Lu has 6 N at 2.40 Å and 12 Lu at 3.39 Å [LuN₆ octahedron]. N has 6 Lu at 2.40 Å.", "Formation energy: −1.913 eV per atom, from hcp Lu (space group P6_3/mmc, ferromagnetic in the lowest state that our search found in B3LYP, unlike the real metal) and N₂ molecules.", "Magnetism: no moments.", "r²SCAN had relaxed the crystal to 13.29 Å³ per atom.", "Band gap (B3LYP): 1.44 eV, indirect, from Γ to X. The least direct gap is 2.15 eV, at X. On this structure r²SCAN's gap is 0.34 eV, and its least direct gap is 1.04 eV."]}, "run_times": {"this_calculation": ["r²SCAN single point, 7 runs (2 atoms): from 4 s (7×7×7 k-mesh, spin-polarised) to 5 s (7×7×7 k-mesh) on 4 vCPUs (Intel Xeon), summing to 34 s.", "r²SCAN relaxation (2 atoms, 9×9×9 k-mesh, 4 steps): 4 s on 4 vCPUs (Intel Xeon).", "B3LYP relaxation (2 atoms, 7×7×7 k-mesh, 5 steps): 8 s on 16 vCPUs (AMD EPYC).", "r²SCAN single point with band energies, 2 runs (2 atoms, 9×9×9 k-mesh): 5 s (bands at 145 k-points) and 5 s (bands at 5 k-points) on 4 vCPUs (Intel Xeon).", "B3LYP single point (2 atoms, 8×8×8 k-mesh): 4 s on 16 vCPUs (AMD EPYC).", "Together these used 6.4 vCPU-minutes."]}}